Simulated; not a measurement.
{"formula": "KAg2IrCl6", "space_group": "R-3", "property": "lattice thermal conductivity", "of": {"temperature_K": 300}, "method": {"name": "the phonons' Boltzmann equation with three-phonon, four-phonon and isotope scattering, and wave-like tunnelling between branches, on forces from r²SCAN+rVV10", "program": "The DFT code, phono3py 4.13 and FourPhonon 1.3, with our own scripts for the force constants", "known_error": "In our tests near 300 K, some in PBEsol, crystals that were too anharmonic for this method or had imaginary modes came out at 0.3 to 4 times the measured value."}, "notes": ["The crystal is taken as perfectly ordered, and any mixing of its elements on one kind of site, as in a solid solution, would usually lower the conductivity, and greatly if their masses differ widely.", "Wavevectors q are in the reciprocal axes of the conventional cell.", "The values leave out spin–orbit coupling.", "The remaining notes are on the crystal's structure and ground state.", "r²SCAN+rVV10 puts Cu's and Ag's filled d levels too high, so such a compound's gap is typically 1 to 2 eV too narrow, and can close."], "caution": "Some of these results are doubtful; see the notes after them.", "structure": {"cell": {"a": 6.665, "c": 20.228}, "sites": [["K", "3a", 0, 0, 0], ["Ag", "6c", 0, 0, 0.1815], ["Ir", "3b", 0, 0, 0.5], ["Cl", "18f", 0.0095, 0.2924, 0.5672]], "relaxed_in": "r²SCAN+rVV10", "starting_structure": "a calculated one from the Alexandria database"}, "values": {"conductivity_W_per_m_K": null}, "ground_state": {"method": "r²SCAN+rVV10", "program": "dft", "energy_above_hull_meV_per_atom": 35, "magnetic_order": "none"}, "notes_on_the_results": {"notes": ["The conductivity isn't settled, since at 300 K the calculated widths of its phonons are on average 12.2% of their frequencies, and we trust this perturbation theory only up to 8%. The fitted force constants give no imaginary phonon.", "The solution itself came to 0.44 W/(m K), as a mean over directions. That and the figures below may be far off, and count as no values. In our tests, crystals that were too anharmonic mostly came out at 0.4 to 0.9 times their measured conductivities, but CuI at 4 times. The force constants were fitted to the forces in 142 randomly displaced supercells, with Born charges found by perturbation theory with r²SCAN.", "By direction, the solution came to 0.51 W/(m K) in the plane of a and b, and 0.30 along c.", "The heat capacity is 1.50 MJ/(m³ K). In displacements as large as classical thermal motion's, the cubic forces are 22% of the harmonic ones. The strongest bonds set that figure, which says little of a loosely held atom. Over all the modes, most of which carry little heat, the phonons' widths are on average 12.2% of their frequencies. Four-phonon collisions make 24% of the scattering of those that carry the heat.", "Half of the heat is carried by phonons below 20 cm⁻¹, and nine tenths below 67, in a spectrum that reaches 325 and whose widest gap runs from 214 to 292. Half is carried by free paths of over 8.3 nm, in modes that hold 0.55% of the heat capacity. Half is carried by phonons that are faster than 1.3 km/s, and half by those that live longer than 6.2 ps. These medians follow whichever modes still carry the heat, so more scattering can raise them.", "By frequency, in steps of 20 cm⁻¹ from zero, the shares of the heat are 49, 32, 8, 3, 3 and 2%, with 4% above 120. By branch, counted from the lowest at each wavevector, the first 6 carry 23, 29, 26, 8, 2 and 1%, and the other 24 together 11%.", "These are the 8 modes with the largest shares of the heat on this mesh of 1,089 wavevectors, each with its number of equivalent wavevectors, its frequency, speed and lifetime, and their joint share: branch 3 at q = (1/11, 0, 0), ×6, 17 cm⁻¹, 3.2 km/s, 14 ps, 9.1%; branch 2 at q = (1/11, 0, 0), ×6, 8 cm⁻¹, 1.6 km/s, 31 ps, 4.8%; branch 3 at q = (1/11, 0, 1/3), ×6, 20 cm⁻¹, 2.9 km/s, 9.6 ps, 4.4%; branch 1 at q = (1/11, 0, 0), ×6, 6 cm⁻¹, 1.1 km/s, 40 ps, 3.1%; branch 3 at q = (0, 1/11, 1/3), ×6, 21 cm⁻¹, 2.8 km/s, 6.2 ps, 2.8%; branch 1 at q = (0, 1/11, 1/3), ×6, 9 cm⁻¹, 1.5 km/s, 21 ps, 2.7%; branch 2 at q = (1/11, 0, 1/3), ×6, 11 cm⁻¹, 1.7 km/s, 15 ps, 2.5%; branch 3 at q = (0, 0, 1/3), ×2, 11 cm⁻¹, 1.9 km/s, 27 ps, 2.4%. The modes nearest Γ also stand for the longer waves that the mesh misses, so their shares, and those of the lowest frequencies, depend on the mesh. The four-phonon rates are sampled at random, so the lifetime and share of a mode that is scattered mostly that way can be far off.", "It would be 20% higher without four-phonon scattering, the same with one isotope of each element, and the same by relaxation times, which treat every collision as resisting the flow. Tunnelling between modes gives 43% of it, or 0.19 W/(m K), which is left out of the shares of the heat above. Our own correction for the longest sound waves, which phono3py's mesh samples poorly, gives 8% of the conductivity. In grains of 100 nm, whose walls scatter every phonon, it is 0.41 W/(m K), or 93% as much. That includes 0.19 W/(m K) of tunnelling, which was calculated again with the walls' scattering added to the modes' widths. Of the heat in those grains, tunnelling aside, half is carried below 21 cm⁻¹ and nine tenths below 78, and the lowest three branches carry 74%. With tunnelling, the conductivity within such a grain is 0.47 W/(m K) along a, 0.47 along b and 0.28 along c. Tunnelling isn't calculated again for the mean values without four-phonon scattering and with one isotope of each element, but is held at 0.19 W/(m K).", "By the fitted force constants, the lowest optical mode at Γ is 32 cm⁻¹, moving the atoms mostly along c, with 92% of its kinetic energy on Ag; and the lowest mode of the waves that double the cell, at q = (0, 1/2, 1), is 19 cm⁻¹, with 39% of its kinetic energy on Ag, 26% on Cl and 26% on Ir. Under 40 cm⁻¹ the fit can be off by tens of cm⁻¹, and can hide a weak instability. A mode can be low because its atoms are heavy, so these shares needn't show which atom is held most loosely.", "At 300 K its phonons are strongly damped. Heat then also shifts their frequencies, which is left out, and can change the value by a third or more.", "A separate calculation of its harmonic spectrum, by frozen waves, found no imaginary mode at its own wavevectors."]}, "run_times": {"this_property": ["Drawing of randomly displaced supercells: 2 s on 4 vCPUs (Intel Xeon).", "r²SCAN+rVV10 single point, 68 runs: from 6 s (30 atoms, 9 k-points) to 18 s (50 atoms, 4 k-points) on 16 vCPUs, summing to 12 min.", "r²SCAN+rVV10 single point, 78 runs: from 13 s (30 atoms, 4 k-points) to 36 s (40 atoms, 4 k-points) on 4 vCPUs (Intel Xeon), summing to 33 min.", "r²SCAN DFPT permittivity and Born charges with their ground state (10 atoms, 4×4×4 k-mesh, further k-points of its own for the field's response): 13 s on 16 vCPUs (Intel Xeon).", "phono3py and FourPhonon, phonon Boltzmann transport with three-phonon scattering and randomly sampled four-phonon processes, after a fit of force constants to given forces (10 atoms, 1,089 three-phonon q-points): 4.2 min on 16 vCPUs (AMD EPYC).", "Together these used 6.7 vCPU-hours."]}}